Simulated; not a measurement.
{"subject": "A step of wet etching: the Ge–H bond of Ge(SiH₃)F₂–H, attacked in water by HF₂⁻, with 3 further water molecules", "context": "The cluster is a free molecule that stands for one site of SiGe, with no lattice to hold it. The etchant is met in buffered and dilute HF. Clusters and etchants are crossed systematically, so this needn't be a workable etch, and one step's rate isn't a film's etch rate.", "cluster_smiles": "[F][Ge:1]([F])([SiH3])[H:2]", "etchant_smiles": "[F-:3].F", "numbered_atoms": "1 is the centre, 2 leaves it, and 3 or an atom like it attacks. Protons on N, O, S and halogens are free to move, so the names are of the starting forms.", "total_charge": -1, "method": {"search": "A learned potential (OrbMol-v2), with a correction for the solvent that we fitted to DFT, searched at random for the complexes, intermediates and saddles, with protons passing directly or by way of the other molecules. It kept only paths on which the named etchant breaks the named bond, though a water may bind the centre too, and which leave the cluster's other bonds whole. So an attack by another of the molecules, on another bond or on a capping group may be faster. Most of that search ran on a quicker network that we taught to copy the potential, which then refined the lowest. All structures are closed shells, so no path by way of radicals, or of the solid's own electrons and holes, was searched.", "structures_and_vibrations": "B3LYP-D4 in PySCF, in a C-PCM continuum of water with SMD's radii (but at least 2 Å for metals), then converged the lowest candidates, followed each saddle downhill to both its ends by relaxations in short steps, and gave the vibrations, by differences of its forces. Its basis is def2-SVP on H to F, and def2-TZVP on heavier atoms without the main groups' f functions, with diffuse functions on N, chalcogens and halogens. Every structure, vibration and energy here is from DFT or beyond. ", "energies": "Final energies are single points by PySCF, in the def2-TZVPD basis with density fitting, in SMD's continuum of water at 25 °C, with SMD18's radii for Br and I and at least 2 Å for each metal. Elements past Kr have def2's scalar-relativistic core potentials, and there is no other relativity, no spin–orbit coupling and no counterpoise correction. The second continuum is C-PCM, with 1.2 times the van der Waals radii (1.32 Å for H, and at least 2.4 Å for metals) and no surface tensions. The values in a vacuum are on the same structures. There most ions with two or more negative charges don't bind their last electrons, which only the basis holds in. CCSD(T) is a composite estimate of its basis limit in a vacuum, with ωB97M-V's solvation energy added: Hartree–Fock in quadruple zeta, MP2's correlation extrapolated from triple and quadruple zeta (both by PySCF), and Psi4's DLPNO-CCSD(T) less its local MP2 in triple zeta, with its normal cut-offs, but for a tight one on pairs and looser ones on triples. The bases are jun-cc-pV(n+d)Z for H, B to F and Al to Cl, cc-pwCVnZ for the d block, and aug-cc-pwCVnZ less its highest diffuse shell for the heavier p block, with core potentials from Cu on. The d block's outer cores and the heavier p block's d shells are correlated, and other cores are frozen. On 14 small reactions of ours, the local approximation was 0.014 eV (0.6% of their mean size) from canonical CCSD(T) on average, and at most 0.04 eV (3%), and bound every complex a little too weakly.", "charges_and_bond_orders": "Charges, Wiberg's bond orders (both in intrinsic atomic orbitals) and frontier levels are ωB97M-V's in SMD. Atoms are numbered by their lines in that point's own structure, and angles are in degrees.", "free_energies": "A free energy adds to each method's energy the zero-point and thermal terms of a rigid rotor and harmonic oscillator, with Grimme's free-rotor entropy for soft modes, at 1 mol/L. Each state is the lowest arrangement that was found for it, with no symmetry number or entropy of conformers, so values are for one bond. Changes of conformer and of hydrogen bonds, the moves of protons away from an intermediate's centre or within the reactants' and products' complexes, and a metal's uptake of water are all taken to be fast.", "barriers_and_rates": "The barrier is the largest rise in free energy along the path, from the separate reactants, their complex, or any intermediate that is reached before that rise's top. B3LYP-D4, with estimated thermal terms, judges which minima off the path are so reached. But where such a minimum seemed deep enough to raise the barrier, and its way in lay within about 30 kJ/mol of that top, ωB97M-V at 25 °C settles it for all methods. Every method's barrier is along the path that is lowest by ωB97M-V, which needn't be its own lowest. Rates are Eyring's, with no tunnelling or recrossing. The continuum is that of pure water at 25 °C at every temperature, which is a rough stand-in for a hot or concentrated bath, and its own entropy is counted in the energy. Bringing molecules together costs a gas's entropy here, so a barrier from the separate reactants probably grows too fast with temperature, by roughly 15 kJ/mol in 100 K, and these rates give no reliable activation energy."}, "known_errors": "These calculations missed their check against measurements, in every method. On 31 measured rates of molecules in water, ωB97M-V's barriers are 13 kJ/mol (17%) off on average, which is over a hundredfold in rate. It orders 49 of 53 clearly different pairs of molecules' rates rightly, but its differences are about as far off as the measured ones are large. Against 19 etch rates of Si, Ge and their compounds, each taken as one site's barrier, it's 27 kJ/mol (30%) off, and orders only 16 of 21 clear pairs rightly, so it doesn't predict selectivities. Its 22 activation energies are 30 kJ/mol (51%) too low on average. No molecule tested an oxidation, fluoride's attack on Si, or any bond of Si or Ge but Si–O, and nothing tested HfO₂, ZrO₂, a low-k film or any III–V compound but AlN. For bonds of Ge, ωB97M-V rightly makes SiGe slower than Si in TMAH, but with a barrier 40 kJ/mol (46%) too high. That of Ge in H₂O₂ is 57 (83%) too high, which wrongly makes it slower than Si there, though it really etches far faster. In our own tests, three new searches in place of the one, with an earlier and less thorough way of following them up, moved 102 barriers by 4 kJ/mol (6%) on average, 13 of them by over 10, and by at most 26. Converging and vibrating the structures again in a triple-zeta basis on every atom moved 21 smaller cases' barriers by 1.2 kJ/mol (1.4%) on average, and by at most 4. The forces leave out the grid's response. Adding it, on a finer grid, moved 34 structures' free energies by 0.3 kJ/mol on average (0.4% of a typical barrier), and by at most 3.", "separate_reactants": {"about": "The zero of every level is the cluster alone at 1 mol/L, and the etchant together with its waters at 1 mol/L, each in the continuum. The etchant's waters are arranged as in a further search, for forms with fewer hydrogen bonds, whose softer vibrations lower the free energy. ", "cluster": {"centre": "Ge2", "centre's_charge": 1.15, "centre's_neighbours": [{"atoms": "Ge2–H5", "group": "H, which leaves", "length_ang": 1.532, "bond_order": 0.91, "charge": -0.08}, {"atoms": "Ge2–F1", "group": "F", "length_ang": 1.792, "bond_order": 0.61, "charge": -0.59, "hydrogen_bonds_accepted": 0, "angle_from_the_leaving_atom": 105}, {"atoms": "Ge2–F3", "group": "F", "length_ang": 1.792, "bond_order": 0.61, "charge": -0.59, "hydrogen_bonds_accepted": 0, "angle_from_the_leaving_atom": 105}, {"atoms": "Ge2–Si4", "group": "SiH₃", "length_ang": 2.399, "bond_order": 0.94, "charge": 0.45, "angle_from_the_leaving_atom": 128}], "highest_filled_eV": -10.631, "lowest_empty_eV": 1.048}, "etchant_with_its_waters": {"molecules": "HF₂⁻ + 3 H₂O", "highest_filled_eV": -11.33, "imaginary_modes_counted_as_real_per_cm": ["52i"]}}, "mechanism": "associative: the centre takes a new group, and the bond breaks afterwards", "lowest_path_found": [{"point": "the reactants' complex", "molecules": "GeSiH₄F₂ + HF₂⁻ + 3 H₂O", "free_energy_at_25_C_kJ_per_mol": {"ωB97M-V": 20.3, "PBE0-D3(BJ)": 26.9, "r²SCAN-D4": 18.2, "LC-ωPBE-D3(BJ)": 27.0, "ωB97M-V in C-PCM": 12.3}, "energy_without_thermal_terms_by_ωB97M-V_kJ_per_mol": -44.0, "centre": "Ge2", "centre's_charge": 1.1, "centre's_neighbours": [{"atoms": "Ge2–H5", "group": "H, which leaves", "length_ang": 1.525, "bond_order": 0.91, "charge": -0.09}, {"atoms": "Ge2–F1", "group": "F", "length_ang": 1.818, "bond_order": 0.56, "charge": -0.62, "hydrogen_bonds_accepted": 0, "angle_from_the_leaving_atom": 103}, {"atoms": "Ge2–F3", "group": "F", "length_ang": 1.821, "bond_order": 0.56, "charge": -0.62, "hydrogen_bonds_accepted": 0, "angle_from_the_leaving_atom": 103}, {"atoms": "Ge2–Si4", "group": "SiH₃", "length_ang": 2.375, "bond_order": 0.94, "charge": 0.46, "angle_from_the_leaving_atom": 135}]}, {"point": "held point 1", "what": "No lower saddle was found for this part, in which Ge2–F6 forms. In its place this is the structure relaxed with Ge2–O10 held apart, from which DFT falls to this part's other end when it's let go. But that descent doesn't close the held bond, and stops with those atoms still 2.79 Å apart.", "force_left_on_that_bond_eV_per_ang": 0.05, "free_energy_at_25_C_kJ_per_mol": {"ωB97M-V": 20.6, "PBE0-D3(BJ)": 26.6, "r²SCAN-D4": 19.0, "LC-ωPBE-D3(BJ)": 26.4, "ωB97M-V in C-PCM": 15.6}, "energy_without_thermal_terms_by_ωB97M-V_kJ_per_mol": -43.4, "centre": "Ge2", "centre's_charge": 1.11, "centre's_neighbours": [{"atoms": "Ge2–H5", "group": "H, which leaves", "length_ang": 1.528, "bond_order": 0.91, "charge": -0.1}, {"atoms": "Ge2–F1", "group": "F", "length_ang": 1.799, "bond_order": 0.6, "charge": -0.6, "hydrogen_bonds_accepted": 0, "angle_from_the_leaving_atom": 109}, {"atoms": "Ge2–F3", "group": "F", "length_ang": 1.848, "bond_order": 0.52, "charge": -0.64, "hydrogen_bonds_accepted": 0, "angle_from_the_leaving_atom": 98}, {"atoms": "Ge2–Si4", "group": "SiH₃", "length_ang": 2.382, "bond_order": 0.94, "charge": 0.44, "angle_from_the_leaving_atom": 133}, {"atoms": "Ge2–F6", "group": "F", "length_ang": 2.258, "bond_order": 0.2, "charge": -0.6, "hydrogen_bonds_accepted": 2, "angle_from_the_leaving_atom": 83}, {"atoms": "Ge2–O10", "group": "OH₂", "length_ang": 3.458, "bond_order": 0, "charge": -0.83, "hydrogen_bonds_accepted": 0, "angle_from_the_leaving_atom": 75}]}, {"point": "intermediate 1", "what": "an adduct", "molecules": "GeSiH₄F₃⁻ + HF + 3 H₂O", "free_energy_at_25_C_kJ_per_mol": {"ωB97M-V": 17.9, "PBE0-D3(BJ)": 19.2, "r²SCAN-D4": 8.5, "LC-ωPBE-D3(BJ)": 25.0, "ωB97M-V in C-PCM": 11.6}, "energy_without_thermal_terms_by_ωB97M-V_kJ_per_mol": -56.1, "centre": "Ge2", "centre's_charge": 1.1, "centre's_neighbours": [{"atoms": "Ge2–H5", "group": "H, which leaves", "length_ang": 1.531, "bond_order": 0.9, "charge": -0.11}, {"atoms": "Ge2–F1", "group": "F", "length_ang": 1.967, "bond_order": 0.39, "charge": -0.65, "hydrogen_bonds_accepted": 1, "angle_from_the_leaving_atom": 90}, {"atoms": "Ge2–F3", "group": "F", "length_ang": 1.931, "bond_order": 0.42, "charge": -0.65, "hydrogen_bonds_accepted": 1, "angle_from_the_leaving_atom": 91}, {"atoms": "Ge2–Si4", "group": "SiH₃", "length_ang": 2.387, "bond_order": 0.94, "charge": 0.44, "angle_from_the_leaving_atom": 135}, {"atoms": "Ge2–F7", "group": "F", "length_ang": 1.825, "bond_order": 0.56, "charge": -0.58, "hydrogen_bonds_accepted": 1, "angle_from_the_leaving_atom": 111}]}, {"point": "saddle 1", "what": "Between the two ends of its descents, Ge2–F6 forms, H16 moves from F6 to O8 and H20 moves from O8 to O10.", "unstable_mode_per_cm": "414i", "that_mode_mostly_changes": ["O8–H20", "O10–H20"], "free_energy_at_25_C_kJ_per_mol": {"ωB97M-V": 63.5, "PBE0-D3(BJ)": 64.0, "r²SCAN-D4": 46.5, "LC-ωPBE-D3(BJ)": 68.8, "ωB97M-V in C-PCM": 61.7}, "energy_without_thermal_terms_by_ωB97M-V_kJ_per_mol": -6.8, "note": "By ωB97M-V, with the thermal terms, it lies under a neighbouring minimum, and so is no barrier from that side.", "centre": "Ge2", "centre's_charge": 1.14, "centre's_neighbours": [{"atoms": "Ge2–H5", "group": "H, which leaves", "length_ang": 1.534, "bond_order": 0.87, "charge": -0.15}, {"atoms": "Ge2–F1", "group": "F", "length_ang": 1.899, "bond_order": 0.45, "charge": -0.68, "hydrogen_bonds_accepted": 0, "angle_from_the_leaving_atom": 94}, {"atoms": "Ge2–F3", "group": "F", "length_ang": 2.046, "bond_order": 0.33, "charge": -0.67, "hydrogen_bonds_accepted": 1, "angle_from_the_leaving_atom": 86}, {"atoms": "Ge2–Si4", "group": "SiH₃", "length_ang": 2.388, "bond_order": 0.92, "charge": 0.39, "angle_from_the_leaving_atom": 167}, {"atoms": "Ge2–F6", "group": "F", "length_ang": 2.13, "bond_order": 0.27, "charge": -0.66, "hydrogen_bonds_accepted": 1, "angle_from_the_leaving_atom": 84}, {"atoms": "Ge2–F7", "group": "F", "length_ang": 1.921, "bond_order": 0.43, "charge": -0.69, "hydrogen_bonds_accepted": 0, "angle_from_the_leaving_atom": 92}], "other_changing_bonds": [{"atoms": "F6–H16", "length_ang": 1.446, "bond_order": 0.19}, {"atoms": "O8–H16", "length_ang": 1.028, "bond_order": 0.65}, {"atoms": "O8–H20", "length_ang": 1.263, "bond_order": 0.37}, {"atoms": "O10–H20", "length_ang": 1.159, "bond_order": 0.47}]}, {"point": "intermediate 2", "what": "an adduct", "molecules": "GeSiH₄F₄²⁻ + H₃O⁺ + 2 H₂O", "free_energy_at_25_C_kJ_per_mol": {"ωB97M-V": 68.1, "PBE0-D3(BJ)": 69.2, "r²SCAN-D4": 51.7, "LC-ωPBE-D3(BJ)": 74.0, "ωB97M-V in C-PCM": 68.6}, "energy_without_thermal_terms_by_ωB97M-V_kJ_per_mol": -9.0, "centre": "Ge2", "centre's_charge": 1.15, "centre's_neighbours": [{"atoms": "Ge2–H5", "group": "H, which leaves", "length_ang": 1.537, "bond_order": 0.86, "charge": -0.16}, {"atoms": "Ge2–F1", "group": "F", "length_ang": 1.929, "bond_order": 0.42, "charge": -0.69, "hydrogen_bonds_accepted": 0, "angle_from_the_leaving_atom": 92}, {"atoms": "Ge2–F3", "group": "F", "length_ang": 2.038, "bond_order": 0.33, "charge": -0.66, "hydrogen_bonds_accepted": 1, "angle_from_the_leaving_atom": 86}, {"atoms": "Ge2–Si4", "group": "SiH₃", "length_ang": 2.394, "bond_order": 0.91, "charge": 0.38, "angle_from_the_leaving_atom": 176}, {"atoms": "Ge2–F6", "group": "F", "length_ang": 2.041, "bond_order": 0.33, "charge": -0.66, "hydrogen_bonds_accepted": 1, "angle_from_the_leaving_atom": 86}, {"atoms": "Ge2–F7", "group": "F", "length_ang": 1.93, "bond_order": 0.42, "charge": -0.7, "hydrogen_bonds_accepted": 0, "angle_from_the_leaving_atom": 92}]}, {"point": "saddle 2", "what": "Between the two ends of its descents, Ge2–H5 breaks and H18 moves from O9 to H5.", "unstable_mode_per_cm": "688i", "that_mode_mostly_changes": ["O9–H18", "H5–H18"], "free_energy_at_25_C_kJ_per_mol": {"ωB97M-V": 113.6, "PBE0-D3(BJ)": 108.5, "r²SCAN-D4": 78.4, "LC-ωPBE-D3(BJ)": 125.1, "ωB97M-V in C-PCM": 106.7}, "energy_without_thermal_terms_by_ωB97M-V_kJ_per_mol": 41.3, "centre": "Ge2", "centre's_charge": 1.36, "centre's_neighbours": [{"atoms": "Ge2–H5", "group": "H, which leaves", "length_ang": 1.805, "bond_order": 0.36, "charge": -0.23}, {"atoms": "Ge2–F1", "group": "F", "length_ang": 1.873, "bond_order": 0.47, "charge": -0.66, "hydrogen_bonds_accepted": 0, "angle_from_the_leaving_atom": 86}, {"atoms": "Ge2–F3", "group": "F", "length_ang": 1.864, "bond_order": 0.48, "charge": -0.6, "hydrogen_bonds_accepted": 1, "angle_from_the_leaving_atom": 84}, {"atoms": "Ge2–Si4", "group": "SiH₃", "length_ang": 2.409, "bond_order": 0.88, "charge": 0.38, "angle_from_the_leaving_atom": 90}, {"atoms": "Ge2–F6", "group": "F", "length_ang": 1.852, "bond_order": 0.5, "charge": -0.65, "hydrogen_bonds_accepted": 0, "angle_from_the_leaving_atom": 172}, {"atoms": "Ge2–F7", "group": "F", "length_ang": 1.928, "bond_order": 0.41, "charge": -0.63, "hydrogen_bonds_accepted": 1, "angle_from_the_leaving_atom": 91}], "other_changing_bonds": [{"atoms": "H5–H18", "length_ang": 0.971, "bond_order": 0.43}, {"atoms": "O9–H18", "length_ang": 1.285, "bond_order": 0.37}]}, {"point": "the products' complex", "molecules": "GeSiH₃F₄⁻ + H₂ + 3 H₂O", "free_energy_at_25_C_kJ_per_mol": {"ωB97M-V": -18.9, "PBE0-D3(BJ)": -4.8, "r²SCAN-D4": -26.5, "LC-ωPBE-D3(BJ)": -7.3, "ωB97M-V in C-PCM": -28.1}, "energy_without_thermal_terms_by_ωB97M-V_kJ_per_mol": -71.2, "centre": "Ge2", "centre's_charge": 1.48, "centre's_neighbours": [{"atoms": "Ge2–H5", "group": "H₂, which leaves", "length_ang": 3.661, "bond_order": 0, "charge": 0.0}, {"atoms": "Ge2–F1", "group": "F", "length_ang": 1.872, "bond_order": 0.48, "charge": -0.66, "hydrogen_bonds_accepted": 0}, {"atoms": "Ge2–F3", "group": "F", "length_ang": 1.802, "bond_order": 0.57, "charge": -0.57, "hydrogen_bonds_accepted": 1}, {"atoms": "Ge2–Si4", "group": "SiH₃", "length_ang": 2.393, "bond_order": 0.91, "charge": 0.41}, {"atoms": "Ge2–F6", "group": "F", "length_ang": 1.786, "bond_order": 0.61, "charge": -0.59, "hydrogen_bonds_accepted": 0}, {"atoms": "Ge2–F7", "group": "F", "length_ang": 1.903, "bond_order": 0.44, "charge": -0.63, "hydrogen_bonds_accepted": 1}], "imaginary_modes_counted_as_real_per_cm": ["47i"]}], "barrier": {"at_25_C_kJ_per_mol": {"ωB97M-V": 113.6, "PBE0-D3(BJ)": 108.5, "r²SCAN-D4": 78.4, "LC-ωPBE-D3(BJ)": 125.1, "ωB97M-V in C-PCM": 106.7}, "range_over_the_methods_kJ_per_mol": 46.7, "that_range_as_percent_of_ωB97M-V's_barrier": 41, "by_ωB97M-V_it_runs": "from the separate reactants to saddle 2", "its_parts_by_ωB97M-V_kJ_per_mol": {"energy_in_a_vacuum": 24.4, "the_continuum": 16.9, "zero_point_energy": 6.8, "thermal_enthalpy": -7.1, "minus_T_times_entropy": 72.5}, "the_same_rise_by_the_structures'_B3LYP-D4_kJ_per_mol": 124.4}, "rates": [{"celsius": 25, "barrier_by_ωB97M-V_kJ_per_mol": 113.6, "log10_of_the_rate_per_second_with_1_mol_per_L_of_etchant": {"ωB97M-V": -7.1, "PBE0-D3(BJ)": -6.2, "r²SCAN-D4": -0.9, "LC-ωPBE-D3(BJ)": -9.1, "ωB97M-V in C-PCM": -5.9}, "log10_of_the_dilute_rate_constant_from_the_separate_reactants_by_ωB97M-V_L_per_mol_s": -7.1}, {"celsius": 80, "barrier_by_ωB97M-V_kJ_per_mol": 125.9, "log10_of_the_rate_per_second_with_1_mol_per_L_of_etchant": {"ωB97M-V": -5.8, "PBE0-D3(BJ)": -5.0, "r²SCAN-D4": -0.6, "LC-ωPBE-D3(BJ)": -7.5, "ωB97M-V in C-PCM": -4.7}}], "other_minima": [{"point": "intermediate 3", "what": "an adduct", "molecules": "GeSiH₆OF₂ + HF₂⁻ + 2 H₂O", "free_energy_at_25_C_kJ_per_mol": {"ωB97M-V": 27.6, "PBE0-D3(BJ)": 25.9, "r²SCAN-D4": 17.6, "LC-ωPBE-D3(BJ)": 32.5, "ωB97M-V in C-PCM": 16.3}, "energy_without_thermal_terms_by_ωB97M-V_kJ_per_mol": -44.1, "centre": "Ge2", "centre's_charge": 1.09, "centre's_neighbours": [{"atoms": "Ge2–H5", "group": "H, which leaves", "length_ang": 1.528, "bond_order": 0.91, "charge": -0.1}, {"atoms": "Ge2–F1", "group": "F", "length_ang": 1.816, "bond_order": 0.56, "charge": -0.58, "hydrogen_bonds_accepted": 1, "angle_from_the_leaving_atom": 110}, {"atoms": "Ge2–F3", "group": "F", "length_ang": 1.878, "bond_order": 0.48, "charge": -0.66, "hydrogen_bonds_accepted": 0, "angle_from_the_leaving_atom": 95}, {"atoms": "Ge2–Si4", "group": "SiH₃", "length_ang": 2.39, "bond_order": 0.94, "charge": 0.44, "angle_from_the_leaving_atom": 134}, {"atoms": "Ge2–O10", "group": "OH₂", "length_ang": 2.178, "bond_order": 0.33, "charge": -0.74, "hydrogen_bonds_accepted": 0, "angle_from_the_leaving_atom": 84}], "imaginary_modes_counted_as_real_per_cm": ["4i"]}], "net_reaction": {"about": "That bond's reaction with the neutral reagent, between separate molecules in the continuum with no explicit water, each at 1 mol/L but for water, which is pure. Against eight measured equilibria, ωB97M-V's net reactions are 28 kJ/mol (109%) too favourable for the four in which HF replaces a borate's OH, and 6 (47%) off on average for the rest. Against the NBS tables (Wagman et al., J. Phys. Chem. Ref. Data 11, Suppl. 2, 1982), ωB97M-V in SMD hydrates a lone HF 14 kJ/mol (43%) too weakly, and a water 4 kJ/mol (16%) too strongly, which by itself makes the side with HF too high.", "smiles": "F + [F][GeH]([F])[SiH3] >> [F][Ge]([F])([F])[SiH3] + [H][H]", "free_energy_at_25_C_kJ_per_mol": {"ωB97M-V": -42.7, "PBE0-D3(BJ)": -34.5, "r²SCAN-D4": -50.6, "LC-ωPBE-D3(BJ)": -36.8, "CCSD(T)": -37.4, "ωB97M-V in C-PCM": -47.6}, "energy_without_thermal_terms_by_ωB97M-V_kJ_per_mol": -38.9}, "other_saddles_or_held_points": {"about": "These are the structures' own B3LYP-D4 energies, with no thermal terms, above the reactants' complex. None is on the paths above.", "list": [{"between": ["intermediate 3", "intermediate 1"], "is_a_saddle": false, "energy_kJ_per_mol": 4.2, "changing_bonds_ang": ["Ge–O 3.46"]}, {"between": ["the reactants' complex", "an adduct"], "is_a_saddle": true, "energy_kJ_per_mol": 43.7, "changing_bonds_ang": ["Ge–O 2.17", "F–H 1.15", "F–H 1.40", "O–H 1.05", "O–H 1.20"]}, {"between": ["intermediate 1", "an adduct"], "is_a_saddle": true, "energy_kJ_per_mol": 47.8, "changing_bonds_ang": ["Ge–O 2.83"]}, {"between": ["the products' complex", "intermediate 1"], "is_a_saddle": true, "energy_kJ_per_mol": 97.3, "changing_bonds_ang": ["Ge–H 1.76", "Ge–F 1.91", "H–H 0.92", "O–H 1.36"]}, {"between": ["the products' complex", "an adduct"], "is_a_saddle": true, "energy_kJ_per_mol": 106.9, "changing_bonds_ang": ["Ge–H 1.95", "H–H 0.95", "F–H 1.25", "F–H 1.66"]}, {"between": ["the products' complex", "an adduct"], "is_a_saddle": true, "energy_kJ_per_mol": 116.2, "changing_bonds_ang": ["Ge–H 1.87", "H–H 0.99", "O–H 1.26"]}]}, "starts_in_the_search": 7930, "series": ["Ge–H, with F or SiH₃ on the centre, in which what changes is the number of SiH₃ groups on the centre", "Ge(SiH₃)–H, with H or F on the centre, in which what changes is the number of F groups on the centre", "Ge(SiH₃)F₂–H with each etchant"], "structures_ang": {"the separate cluster": ["F -2.261 0.226 0.529", "Ge -0.647 0.895 0.132", "F -0.197 1.539 1.743", "Si 0.812 -0.946 -0.356", "H -0.934 2.135 -0.721", "H 2.183 -0.404 -0.483", "H 0.347 -1.556 -1.623", "H 0.698 -1.888 0.780"], "the reactants' complex": ["F -1.838 -0.569 -2.328", "Ge -0.446 -1.015 -1.247", "F 0.261 -2.193 -2.442", "Si 1.015 0.856 -1.177", "H -1.083 -1.935 -0.212", "F -0.932 0.522 2.517", "F -1.589 0.661 0.321", "O 1.259 -1.042 2.709", "O 1.725 -1.888 0.146", "O -2.598 2.749 -1.010", "H 2.216 0.544 -1.989", "H 0.315 2.025 -1.761", "H 1.403 1.128 0.224", "H -1.244 0.596 1.495", "H 0.477 -0.445 2.669", "H 1.987 -0.481 3.017", "H 1.575 -1.616 1.085", "H 1.629 -2.852 0.145", "H -1.911 2.968 -1.656", "H -2.223 1.989 -0.507"], "held point 1": ["F 0.352 -2.987 -0.582", "Ge -0.559 -1.474 -0.238", "F -2.131 -2.177 -0.909", "Si -0.098 0.258 -1.808", "H -0.952 -1.458 1.238", "F 1.441 -0.806 0.568", "F 1.456 1.071 1.956", "O 3.591 -1.323 -0.982", "O -1.043 2.212 1.945", "O -2.795 1.144 0.085", "H 1.114 -0.152 -2.560", "H -1.235 0.417 -2.744", "H 0.165 1.518 -1.079", "H 1.459 0.246 1.348", "H 3.300 -1.092 -1.877", "H 2.808 -1.133 -0.418", "H -1.381 2.128 2.850", "H -0.154 1.798 1.970", "H -3.172 0.338 0.467", "H -2.166 1.474 0.769"], "intermediate 1": ["F 1.382 0.593 1.479", "Ge 0.627 0.940 -0.304", "F -0.314 1.238 -1.964", "Si 1.714 3.066 -0.299", "H 1.013 -0.475 -0.741", "F -1.757 -2.807 -0.854", "F -1.006 0.941 0.510", "O -1.817 -0.845 -2.872", "O 0.736 -1.790 2.448", "O -1.654 -1.613 1.224", "H 1.482 3.793 -1.570", "H 3.168 2.855 -0.094", "H 1.160 3.845 0.837", "H -1.700 -2.304 0.050", "H -1.777 -1.523 -2.171", "H -1.273 -0.100 -2.535", "H 1.056 -0.915 2.114", "H 1.340 -2.444 2.063", "H -1.588 -0.662 0.990", "H -0.791 -1.794 1.691"], "saddle 1": ["F 0.512 -2.499 -2.856", "Ge 0.650 -0.774 -2.073", "F 1.173 -1.655 -0.303", "Si -1.593 -0.635 -1.266", "H 2.156 -0.651 -2.337", "F 0.885 1.151 -1.194", "F 0.226 0.055 -3.754", "O -0.212 2.341 0.678", "O 0.486 -1.390 2.148", "O 0.086 1.062 2.712", "H -2.337 -1.901 -1.519", "H -1.634 -0.375 0.196", "H -2.334 0.464 -1.943", "H 0.872 1.374 3.191", "H 0.205 3.214 0.759", "H 0.248 1.861 -0.106", "H 0.248 0.067 2.476", "H 0.728 -1.499 1.181", "H -0.333 -1.896 2.270", "H -0.031 1.685 1.741"], "intermediate 2": ["F 0.107 -2.617 -2.575", "Ge 0.648 -0.873 -1.954", "F 1.173 -1.687 -0.160", "Si -1.564 -0.422 -1.157", "H 2.103 -1.124 -2.379", "F 1.308 0.929 -1.258", "F 0.235 -0.059 -3.655", "O 0.479 2.439 0.609", "O 0.345 -1.261 2.202", "O -0.595 1.032 2.354", "H -2.560 -0.840 -2.182", "H -1.881 -1.161 0.095", "H -1.788 1.025 -0.889", "H -1.549 0.985 2.164", "H 1.259 2.887 0.972", "H 0.818 1.849 -0.136", "H -0.195 0.043 2.288", "H 1.113 -1.350 2.788", "H 0.684 -1.433 1.268", "H -0.139 1.639 1.604"], "saddle 2": ["F -0.039 1.400 2.695", "Ge -0.527 0.083 1.455", "F -1.411 1.433 0.522", "Si 0.758 -1.726 2.389", "H 0.909 0.631 0.510", "F -2.118 -0.246 2.344", "F -1.088 -1.052 0.002", "O 0.281 -1.607 -2.193", "O 1.231 0.828 -1.715", "O -0.955 2.326 -1.965", "H 1.490 -1.304 3.614", "H -0.108 -2.885 2.734", "H 1.755 -2.163 1.376", "H -0.823 3.286 -1.954", "H -0.298 -1.493 -1.399", "H -0.326 -1.680 -2.945", "H 0.937 -0.075 -2.035", "H 1.054 0.714 -0.447", "H -1.200 2.084 -1.042", "H 0.477 1.446 -1.946"], "the products' complex": ["F 2.117 1.079 2.084", "Ge 0.358 0.877 1.478", "F 0.617 2.319 0.430", "Si 0.755 -1.389 0.818", "H -1.847 -1.621 2.995", "F -0.212 1.463 3.067", "F -1.458 0.932 0.910", "O 1.991 1.651 -1.980", "O 0.239 -0.289 -2.931", "O -2.097 0.254 -1.609", "H -0.482 -1.995 0.283", "H 1.819 -1.347 -0.210", "H 1.228 -2.108 2.023", "H -2.685 -0.513 -1.550", "H 1.390 0.948 -2.319", "H 1.566 1.948 -1.155", "H 0.521 -1.186 -2.695", "H -1.316 -1.367 3.478", "H -1.895 0.493 -0.676", "H -0.610 -0.149 -2.441"], "intermediate 3": ["F 0.212 -0.355 1.604", "Ge 1.592 -0.784 0.505", "F 2.456 -1.632 1.940", "Si 1.290 -2.823 -0.706", "H 2.579 0.380 0.413", "F -3.364 0.725 -0.162", "F -1.931 -0.517 -1.441", "O 0.110 2.882 -0.311", "O -1.564 1.795 1.555", "O 0.493 0.304 -1.028", "H 2.625 -3.449 -0.864", "H 0.672 -2.582 -2.029", "H 0.420 -3.693 0.122", "H -0.439 -0.015 -1.198", "H 0.878 3.274 0.133", "H -2.282 1.450 0.975", "H -0.969 1.028 1.670", "H -2.681 0.117 -0.789", "H -0.509 2.623 0.419", "H 0.411 1.273 -0.810"]}, "run_times": ["search by a learned potential (OrbMol-v2) plus a model of solvation, 2 runs (12 to 20 atoms): 333 to 1,055 s each on 16 vCPUs (AMD EPYC).", "convergence of saddles, with the descents to their ends, by B3LYP-D4 in C-PCM water, in PySCF, 10 runs (20 atoms): 245 to 787 s each on 8 vCPUs (AMD EPYC, Intel Xeon).", "relaxation of the lowest candidates by B3LYP-D4 in C-PCM water, in PySCF, 5 runs (20 atoms): 254 to 394 s each on 8 vCPUs (AMD EPYC, Intel Xeon).", "vibrations by B3LYP-D4 in C-PCM water, in PySCF, 8 runs (20 atoms): 296 to 652 s each on 16 vCPUs (AMD EPYC, Intel Xeon).", "def2-TZVPD single points in PySCF, in four functionals in SMD water, and in ωB97M-V also in C-PCM and a vacuum, 16 runs (2 to 20 atoms): 5 to 601 s each on 4 vCPUs (AMD EPYC, Intel Xeon).", "search by a learned potential (OrbMol-v2) plus a model of solvation, 4 runs (2 to 8 atoms): 11 to 167 s each on 4 vCPUs (AMD EPYC).", "relaxation of the lowest candidates by B3LYP-D4 in C-PCM water, in PySCF, 5 runs (2 to 12 atoms): 12 to 107 s each on 4 vCPUs (AMD EPYC).", "vibrations by B3LYP-D4 in C-PCM water, in PySCF, 5 runs (2 to 12 atoms): 4 to 189 s each on 4 vCPUs (AMD EPYC, Intel Xeon)."]}